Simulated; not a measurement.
{"formula": "LaPdIn2", "space_group": "Cmcm", "property": "a calculation that gave no result", "of": {"calculation": "a core-hole calculation", "settings": {"element": "La", "functional": "hse06"}}, "method": {"name": "a core-hole calculation in HSE06, for the crystal as relaxed in r²SCAN", "program": "dft"}, "caution": "The crystal's structure or ground state is in some doubt; see the notes after the results.", "structure": {"cell": {"a": 4.679, "b": 10.833, "c": 7.528}, "sites": [["La", "4c", 0, 0.0755, 0.25], ["Pd", "4c", 0, 0.7941, 0.25], ["In", "8f", 0, 0.3596, 0.0512]], "relaxed_in": "r²SCAN", "starting_structure": "a measured one from the Crystallography Open Database"}, "ground_state": {"method": "r²SCAN", "program": "dft", "energy_above_hull_meV_per_atom": 4, "magnetic_order": "none"}, "notes_on_the_results": {"notes": ["The electrons did not reach self-consistency.", "The remaining notes are on the crystal's structure and ground state.", "Learned potentials relaxed some other structures of this formula and put them higher, and DFT didn't calculate them, so one may still be lower."]}, "run_times": {"this_calculation": ["HSE06 single point (8 atoms, 162 k-points): 23 s on 16 vCPUs (AMD EPYC).", "HSE06 ΔSCF core-level binding energy from a ground state and a spin-polarised core-hole run, with its SCF unconverged (48 atoms, 3×3×3 k-mesh): 28 min on 32 vCPUs (Intel Xeon).", "Together these used 15 vCPU-hours."]}}